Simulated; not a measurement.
{"formula": "AgHgF3", "space_group": "R3c", "property": "Bader charges", "method": {"name": "r²SCAN, with Bader's analysis of the density", "program": "our DFT code", "known_error": "In our tests on over 100 crystals, our DFT code's and VASP's mean charges of an element differed by 0.01 e in the median, and by about 0.3 e at most, in perchlorates, where our DFT code's match a calculation with all the electrons."}, "notes": ["A Bader charge is not an oxidation state: in a salt it's usually smaller, and in an alloy it also counts how the atoms share the space.", "Our own script averages the atoms' charges, and gives any maximum of the density on a bond between two like atoms of a non-metal or metalloid to those atoms.", "The values leave out spin–orbit coupling.", "The remaining notes are on the crystal's structure and ground state.", "The ground state's two gaps alone don't show whether spin–orbit coupling has inverted the bands.", "r²SCAN puts Cu's and Ag's filled d levels too high, so such a compound's gap is typically 1 to 2 eV too narrow, and can close.", "With spin–orbit coupling a gap in r²SCAN is usually too narrow, unless the bands are inverted, so it needn't be nearer the real one than the gap without."], "caution": "The crystal's structure or ground state is in some doubt; see the notes after the results.", "structure": {"cell": {"a": 6.272, "c": 12.811}, "sites": [["Ag", "6a", 0, 0, 0], ["Hg", "6a", 0, 0, 0.2695], ["F", "18b", 0.0557, 0.3738, 0.3126]], "relaxed_in": "r²SCAN", "starting_structure": "a calculated one, made by putting other elements into a structure from the Materials Project or the Crystallography Open Database and relaxing it with the learned potential PET-OMat"}, "values": {"mean_charges_e": {"Ag": 0.81, "Hg": 1.28, "F": -0.7}, "mean_basin_volumes_Å3": {"Ag": 17.8, "Hg": 17.4, "F": 12.5}}, "ground_state": {"method": "r²SCAN", "program": "our DFT code", "energy_above_hull_meV_per_atom": 36, "magnetic_order": "none"}, "notes_on_the_results": {"notes": ["The remaining notes are on the crystal's structure and ground state.", "The crystal's relaxation moved far from the starting structure."]}, "run_times": {"this_property": ["Our DFT code, r²SCAN single point with Bader charges (10 atoms, 7×7×7 k-mesh): 23 s on 4 vCPUs (AMD EPYC)."]}}